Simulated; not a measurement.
{"formula": "NiPd3Zn", "space_group": "C2/c", "property": "Bader charges", "method": {"name": "r²SCAN, with Bader's analysis of the density", "program": "our DFT code", "known_error": "In our tests on over 100 crystals, our DFT code's and VASP's mean charges of an element differed by 0.01 e in the median, and by about 0.3 e at most, in perchlorates, where our DFT code's match a calculation with all the electrons."}, "notes": ["Sites are numbered by element in the order of the structure's list, and are given only where an element's atoms differ by 0.05 e or more.", "A Bader charge is not an oxidation state: in a salt it's usually smaller, and in an alloy it also counts how the atoms share the space.", "Our own script averages the atoms' charges, and gives any maximum of the density on a bond between two like atoms of a non-metal or metalloid to those atoms.", "Electrons between the atoms, as in an electride, count as an atom's unless the density has a maximum there.", "The remaining notes are on the crystal's structure and ground state.", "r²SCAN can give a metal moments that are too large, or that the real one lacks, and can choose the wrong order."], "structure": {"cell": {"a": 4.48, "b": 14.137, "c": 4.472, "beta": 102.6}, "sites": [["Ni", "4e", 0, 0.1492, 0.25], ["Pd", "4e", 0, 0.5579, 0.25], ["Pd", "4e", 0, 0.7519, 0.25], ["Pd", "4e", 0, 0.9447, 0.25], ["Zn", "4e", 0, 0.3485, 0.25]], "relaxed_in": "r²SCAN", "starting_structure": "a calculated one from the Alexandria database"}, "values": {"mean_charges_e": {"Ni": 0.29, "Pd": -0.27, "Zn": 0.53}, "charges_of_unlike_sites_e": {"Pd1": -0.23, "Pd2": -0.35, "Pd3": -0.23}, "mean_basin_volumes_Å3": {"Ni": 11.2, "Pd": 15.7, "Zn": 10.9}}, "ground_state": {"method": "r²SCAN", "program": "our DFT code", "energy_above_hull_meV_per_atom": 60, "magnetic_order": "ferromagnetic"}, "run_times": {"this_property": ["Our DFT code, r²SCAN single point with Bader charges (10 atoms, 672 k-points, spin-polarised): 61 s on 16 vCPUs (Intel Xeon)."]}}